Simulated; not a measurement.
{"formula": "Rh6CuGa5", "space_group": "Cmmm", "property": "orbital make-up of the electronic states", "method": {"name": "r²SCAN, with Löwdin's projections of the states", "program": "our DFT code", "known_error": "In our tests on 61 crystals, our DFT code and VASP agreed within 0.05 eV on a centre and 1 point on a share nine times in ten, but another choice of orbitals often changes a share by 10 to 60% of itself, and typically moves a centre by 0.1 eV, or by 0.3 for an early metal's d and 0.7 for a metal's p."}, "notes": ["Our DFT code projects the states on free atoms' orbitals, made orthogonal by Löwdin's method, and our own script averages over energy, so counts and shares are approximate.", "A shell's centre is the mean energy of the middle 80% of its filled states, over all its element's atoms, and its marks are the means around their 10% and 90% points. Its count includes its share of the bonds, so a formally empty shell has one too.", "Energies are from the Fermi level, and states are counted down to −12 eV, or −17 for Ga 4s and Ga 4p. A shell may have gaps between its marks, so its centre is a mean and needn't be a level. Weight in a distant band can pull a mark far out, and the centre too.", "Densities of states are of both spins, and are converged to about 5%, except beside narrow peaks and in dips. Those at the Fermi level are averaged over about 0.1 eV, so beside a steep edge they take in its tail.", "The rest of the states lies in shells that aren't named, such as most elements' outer s, or in no orbital, as between the atoms. Most metals' empty p shells aren't projected on, so their neighbours' counts and shares take in part of that weight."], "values": {"filled_shells": {"Rh 4d": {"electrons_per_atom": 8.4, "centre_eV": -2.79, "lower_mark_eV": -5.3, "upper_mark_eV": -1.0}, "Cu 3d": {"electrons_per_atom": 9.7, "centre_eV": -2.41, "lower_mark_eV": -4.0, "upper_mark_eV": -1.0}, "Ga 4s": {"electrons_per_atom": 1.0, "centre_eV": -7.85, "lower_mark_eV": -9.9, "upper_mark_eV": -4.3}, "Ga 4p": {"electrons_per_atom": 2.1, "centre_eV": -4.47, "lower_mark_eV": -8.3, "upper_mark_eV": -1.6}}, "states_at_the_fermi_level_per_eV_per_atom": 0.24, "mean_states_per_eV_per_atom_in_ranges_from_the_fermi_level": {"−1.5 to 0 eV": 0.71, "−0.3 to 0 eV": 0.3, "0 to 0.3 eV": 0.18, "0 to 1.5 eV": 0.37}, "shares_at_the_fermi_level_percent": {"Rh 4d": 72, "Ga 4p": 14, "Cu 3d": 7, "Ga 4s": 2, "the rest": 5}, "states_at_the_fermi_level_per_eV_per_atom_of_its_element": {"Rh 4d": 0.35, "Cu 3d": 0.19, "Ga 4s": 0.011, "Ga 4p": 0.084}}, "structure": {"cell": {"a": 4.221, "b": 12.68, "c": 5.982}, "sites": [["Rh", "4k", 0, 0, 0.2564], ["Rh", "8n", 0, 0.331, 0.2499], ["Cu", "2b", 0.5, 0, 0], ["Ga", "2c", 0.5, 0, 0.5], ["Ga", "4i", 0, 0.1605, 0], ["Ga", "4j", 0, 0.1672, 0.5]], "relaxed_in": "r²SCAN", "starting_structure": "a calculated one from the Alexandria database"}, "ground_state": {"method": "r²SCAN", "program": "our DFT code", "energy_above_hull_meV_per_atom": 0, "magnetic_order": "none"}, "notes_on_the_results": {"notes": ["Within 1.5 eV of the Fermi level the density of states, per eV and atom and averaged over about 0.1 eV, is highest (1.56) at the lower end of that range. Within 1.5 eV of the Fermi level it is lowest (0.17) at +0.20 eV."]}, "run_times": {"this_property": ["Our DFT code, r²SCAN single point with density of states (12 atoms, 486 k-points, 2,816-point k-mesh for the density of states): 45 s on 16 vCPUs (AMD EPYC)."]}}